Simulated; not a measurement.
{"material": "amorphous Ga₀.₉Y₀.₁O₁.₅ on monolayer WSe₂", "family": "amorphous insulators on monolayer channels", "design": {"channel": "WSe2", "host": "Ga", "guest": "Y", "share": 0.1, "nitrogen": 0}, "what": "one periodic stack of amorphous Ga₀.₉Y₀.₁O₁.₅ and monolayer WSe₂, with two interfaces", "formula": "Ga52W12Y6H8O91Se24", "method": "A stack is periodic, with one perfect trigonal prismatic sheet of 12 formula units between the two faces of a film of the insulator. The film was melted and quenched alone by the learned potential PET-MAD, with every mass set to 25 u, and four hydrogens on each face, which extra anions balance (two H₂O in an oxide). Restraints kept it within 21 Å, the anions apart, and each hydrogen on an anion near its face. That potential, with D3's dispersion, laid the sheet on the film and set the stack's height. Then r²SCAN+rVV10 relaxed its atoms for up to about eight steps at Γ, and r²SCAN at one other k-point lined up the sheet and the film's middle by the potentials at their atoms. The insulator's edges are medians over 6 cells of the glass alone, which PET-MAD quenched and r²SCAN relaxed. They are from PBE0 with 1/ε∞ of exact exchange, in one snapshot of PET-MAD's zero-point and 300 K vibrations. The sheet is cut from the 2H crystal, as r²SCAN+rVV10 relaxes that. Its edges are the free sheet's in HSE06, each moved as spin–orbit coupling moves r²SCAN's. The code is our DFT code, but for the crystal, the spin–orbit shifts and the glass's ε∞, which are VASP's.", "check_against_measurements": {"summary": "This method failed its check, against 20 barriers for holes by photoemission on MoS₂ and WS₂ of one or more layers. A change of insulator was 1.31 eV off (root mean square), where 0.5 was allowed and predicting no change gives 1.28. The values were 1.0 eV off, and the worst, one each of TiO₂ and ZnO, 2.5 eV. Three changes of channel on silica were 0.95 eV off, against 0.57. Six conduction edges by internal photoemission were from 0.4 eV too low to 1.4 eV too high. These figures are from before hydrogen was tethered to the anions in the melt. The channel's gap, which the barrier for electrons subtracts, is unchecked, as are the density, the permittivity and the bonds.", "properties": {}}, "caveats": ["The barriers rest on the dipoles of the film's faces, which the potential and the assumed amount of hydrogen set, and the standard errors leave that out. The potential feels no long-range field, and nothing keeps a film unpolarised. So a stack's barriers are for the film's middle, between faces whose own can differ by 2 eV. An insulator that is grown on a sheet may meet it quite differently, and its screening of the sheet's gap isn't included.", "A stack has a gap if r²SCAN gives it over 0.3 eV at its one k-point. The others are averaged in, and the mean is unsound if they are the majority.", "By our own rule, a cell is partly crystallised if its cations' strongest Bragg peak is over half a perfect crystal's. Glassy ones have 0.15 to 0.4 of it, and some lie between.", "The hybrid's gaps of these glasses can miss those of real films by about 2 eV either way. Silica's is 9.9 eV against a measured 8.9 (Afanas'ev and Stesmans, 2000).", "The quick quench leaves defects in some films, such as molecules of water, or silicon with under four anions."], "this_stack": {"electron_barrier_ev": -0.539, "hole_barrier_ev": 3.654, "r2scan_gap_at_one_k_point_ev": 1.209}, "mean_of_all_stacks": {"electron_barrier_ev": -0.143, "hole_barrier_ev": 3.255, "percent_with_a_gap": 100.0}, "partly_crystallised": false, "strongest_bragg_peak_of_the_cations": 0.181, "closest_pair_across_without_hydrogen": {"atoms": "Se–O", "angstrom": 2.82}, "hydrogens_on_no_anion": 0, "quench_ps": 15.3, "structure_from_learned_potential": {"lattice_angstrom": [[11.424, 0.0, 0.0], [-5.712, 9.894, 0.0], [0.0, 0.0, 26.711]], "sites_fractional": [["W", 0.1603, 0.6839, 0.0664], ["Se", 0.827, 0.3508, 0.0042], ["Se", 0.8284, 0.3499, 0.1293], ["W", 0.3276, 0.0184, 0.0655], ["Se", 0.9932, 0.6829, 0.0044], ["Se", 0.9954, 0.6849, 0.1293], ["W", 0.16, 0.1829, 0.066], ["Se", 0.8258, 0.8491, 0.0043], ["Se", 0.8279, 0.8509, 0.1291], ["W", 0.3266, 0.5166, 0.0668], ["Se", 0.9935, 0.1825, 0.0034], ["Se", 0.9947, 0.1839, 0.1288], ["W", 0.494, 0.852, 0.0673], ["Se", 0.1608, 0.5168, 0.0041], ["Se", 0.1585, 0.5148, 0.1276], ["W", 0.4948, 0.3502, 0.0669], ["Se", 0.1599, 0.0165, 0.0033], ["Se", 0.1611, 0.0175, 0.1283], ["W", 0.6607, 0.6838, 0.0673], ["Se", 0.3288, 0.3512, 0.0044], ["Se", 0.3266, 0.3496, 0.1287], ["W", 0.8281, 0.0175, 0.0665], ["Se", 0.4937, 0.685, 0.0059], ["Se", 0.4926, 0.6836, 0.1293], ["W", 0.6616, 0.1841, 0.0668], ["Se", 0.328, 0.8504, 0.004], ["Se", 0.3265, 0.8529, 0.1277], ["W", 0.8282, 0.5169, 0.0675], ["Se", 0.496, 0.1853, 0.004], ["Se", 0.4938, 0.1831, 0.1288], ["W", 0.994, 0.8505, 0.0664], ["Se", 0.6623, 0.5172, 0.0057], ["Se", 0.6607, 0.517, 0.1295], ["W", 0.9926, 0.3483, 0.0659], ["Se", 0.6607, 0.0168, 0.0045], ["Se", 0.6618, 0.0178, 0.1293], ["O", 0.0802, 0.6852, 0.5053], ["Ga", 0.5069, 0.7554, 0.4012], ["Ga", 0.6138, 0.3855, 0.8224], ["O", 0.2493, 0.5538, 0.6414], ["Ga", 0.7031, 0.7719, 0.4939], ["Ga", 0.9405, 0.5858, 0.6302], ["O", 0.1835, 0.8527, 0.4025], ["O", 0.7367, 0.5731, 0.8307], ["O", 0.3461, 0.7725, 0.4752], ["Ga", 0.1869, 0.723, 0.4453], ["Ga", 0.7841, 0.1956, 0.4885], ["Ga", 0.4516, 0.6833, 0.7534], ["Ga", 0.0405, 0.807, 0.5394], ["O", 0.3417, 0.0212, 0.7696], ["Ga", 0.3045, 0.3565, 0.7951], ["Ga", 0.8358, 0.9435, 0.3981], ["O", 0.469, 0.4226, 0.8313], ["O", 0.9041, 0.6346, 0.4208], ["Ga", 0.8967, 0.3863, 0.7207], ["O", 0.2768, 0.7322, 0.3185], ["Ga", 0.6095, 0.9291, 0.5666], ["O", 0.2293, 0.1488, 0.3863], ["Ga", 0.1889, 0.8292, 0.3316], ["Ga", 0.6009, 0.6179, 0.8512], ["O", 0.1474, 0.3037, 0.3094], ["O", 0.4984, 0.7168, 0.6836], ["Ga", 0.4911, 0.9671, 0.3253], ["Ga", 0.4207, 0.1888, 0.7385], ["O", 0.4795, 0.1597, 0.3987], ["O", 0.0698, 0.0339, 0.8464], ["O", 0.967, 0.075, 0.7357], ["O", 0.5739, 0.3736, 0.5762], ["O", 0.9288, 0.7168, 0.5945], ["O", 0.5389, 0.7263, 0.4669], ["O", 0.5693, 0.0504, 0.7174], ["O", 0.4594, 0.1828, 0.6724], ["O", 0.4237, 0.5277, 0.544], ["Ga", 0.675, 0.4365, 0.3264], ["O", 0.0407, 0.9025, 0.4841], ["O", 0.5285, 0.708, 0.8153], ["O", 0.9826, 0.9628, 0.5711], ["Ga", 0.9866, 0.0411, 0.5083], ["Ga", 0.5877, 0.5329, 0.5504], ["Y", 0.4855, 0.0132, 0.4537], ["O", 0.4135, 0.5877, 0.3736], ["O", 0.4806, 0.3564, 0.3276], ["O", 0.8245, 0.0846, 0.8363], ["O", 0.8347, 0.8995, 0.6613], ["Y", 0.1237, 0.9823, 0.766], ["O", 0.673, 0.841, 0.3672], ["Y", 0.2428, 0.388, 0.591], ["O", 0.0587, 0.5301, 0.2763], ["Ga", 0.447, 0.9448, 0.766], ["Ga", 0.6789, 0.8994, 0.8208], ["Ga", 0.3882, 0.6577, 0.513], ["Ga", 0.1456, 0.6744, 0.7417], ["O", 0.9382, 0.874, 0.3741], ["Ga", 0.1056, 0.3217, 0.4745], ["O", 0.4654, 0.8888, 0.3875], ["O", 0.6893, 0.6072, 0.3211], ["O", 0.6368, 0.0093, 0.628], ["Ga", 0.8689, 0.7727, 0.3139], ["O", 0.8401, 0.238, 0.7656], ["Ga", 0.3795, 0.1716, 0.3485], ["Ga", 0.3078, 0.069, 0.5569], ["O", 0.4253, 0.4293, 0.6482], ["Ga", 0.5548, 0.5994, 0.6615], ["O", 0.3503, 0.009, 0.3155], ["O", 0.7805, 0.2529, 0.5598], ["Ga", 0.585, 0.3258, 0.4339], ["Ga", 0.7137, 0.4851, 0.717], ["O", 0.6877, 0.0766, 0.3184], ["Ga", 0.8907, 0.3787, 0.2831], ["O", 0.4377, 0.7706, 0.5725], ["Y", 0.7595, 0.0548, 0.6976], ["Ga", 0.0268, 0.5093, 0.5202], ["O", 0.9081, 0.8102, 0.7683], ["O", 0.3337, 0.0727, 0.4904], ["O", 0.3499, 0.8738, 0.6566], ["Ga", 0.1831, 0.8657, 0.6484], ["O", 0.9204, 0.2525, 0.253], ["O", 0.8818, 0.2672, 0.6701], ["O", 0.2775, 0.6894, 0.2098], ["Ga", 0.6983, 0.9157, 0.3012], ["O", 0.0805, 0.6948, 0.6767], ["O", 0.336, 0.4975, 0.75], ["Ga", 0.9028, 0.6603, 0.7962], ["O", 0.0901, 0.7479, 0.7908], ["Ga", 0.1121, 0.2098, 0.3684], ["Ga", 0.3736, 0.7049, 0.2651], ["O", 0.195, 0.8972, 0.58], ["Ga", 0.6213, 0.2509, 0.5527], ["O", 0.1785, 0.4798, 0.516], ["Ga", 0.4407, 0.2879, 0.6255], ["O", 0.166, 0.2945, 0.6717], ["Y", 0.0586, 0.093, 0.6466], ["O", 0.0274, 0.2325, 0.5889], ["O", 0.9251, 0.111, 0.3701], ["Ga", 0.3773, 0.7318, 0.6375], ["O", 0.1098, 0.5735, 0.4068], ["O", 0.3363, 0.7584, 0.7537], ["O", 0.5832, 0.3423, 0.7536], ["O", 0.9389, 0.1776, 0.4926], ["O", 0.6742, 0.6229, 0.7145], ["O", 0.7411, 0.3885, 0.275], ["O", 0.3932, 0.5586, 0.2762], ["O", 0.724, 0.6298, 0.5077], ["Ga", 0.4944, 0.5359, 0.3237], ["O", 0.131, 0.2849, 0.8204], ["O", 0.155, 0.3543, 0.4096], ["O", 0.7164, 0.8538, 0.5562], ["O", 0.6682, 0.6385, 0.6096], ["O", 0.4563, 0.3605, 0.4556], ["O", 0.722, 0.3997, 0.3885], ["O", 0.476, 0.1058, 0.5846], ["O", 0.5688, 0.9831, 0.8184], ["O", 0.0845, 0.4908, 0.7325], ["O", 0.6892, 0.8802, 0.7513], ["O", 0.8333, 0.9258, 0.4647], ["O", 0.6602, 0.271, 0.8493], ["Ga", 0.9693, 0.1795, 0.789], ["O", 0.8564, 0.5067, 0.7582], ["Ga", 0.8204, 0.8109, 0.5991], ["O", 0.1654, 0.1967, 0.493], ["O", 0.5279, 0.8686, 0.2753], ["O", 0.2737, 0.1899, 0.5935], ["Ga", 0.5034, 0.0481, 0.6507], ["Y", 0.1906, 0.5086, 0.3462], ["Ga", 0.2054, 0.4491, 0.7], ["Ga", 0.9182, 0.2997, 0.6035], ["Ga", 0.9135, 0.4831, 0.4099], ["O", 0.1428, 0.9755, 0.6837], ["Ga", 0.7159, 0.1656, 0.8211], ["Ga", 0.8068, 0.1838, 0.3687], ["O", 0.6294, 0.247, 0.4853], ["O", 0.9929, 0.4893, 0.589], ["O", 0.8221, 0.8802, 0.2772], ["O", 0.2806, 0.2092, 0.7594], ["Ga", 0.3023, 0.1968, 0.4552], ["O", 0.5602, 0.5897, 0.9168], ["O", 0.8001, 0.4506, 0.6661], ["O", 0.7142, 0.123, 0.4253], ["O", 0.7503, 0.8174, 0.8641], ["Ga", 0.0067, 0.812, 0.4231], ["O", 0.6248, 0.0233, 0.5117], ["O", 0.9203, 0.3638, 0.3547], ["O", 0.9127, 0.3934, 0.4715], ["Ga", 0.7936, 0.8154, 0.7238], ["O", 0.0208, 0.7557, 0.3027], ["H", 0.0477, 0.6089, 0.282], ["H", 0.185, 0.6307, 0.2205], ["H", 0.0715, 0.2653, 0.2857], ["H", 0.8368, 0.1689, 0.2491], ["H", 0.0991, 0.1323, 0.848], ["H", 0.7468, 0.8361, 0.8993], ["H", 0.4822, 0.5012, 0.9205], ["H", 0.9775, 0.984, 0.8586]]}, "structure_after_r2scan": {"lattice_angstrom": [[11.424, 0.0, 0.0], [-5.712, 9.894, 0.0], [0.0, 0.0, 26.711]], "sites_fractional": [["W", 0.1633, 0.7141, 0.0638], ["Se", 0.8284, 0.3807, 0.0012], ["Se", 0.8302, 0.3789, 0.1269], ["W", 0.33, 0.0479, 0.0633], ["Se", 0.9957, 0.7128, 0.0017], ["Se", 0.9979, 0.7149, 0.127], ["W", 0.1626, 0.2135, 0.0636], ["Se", 0.8283, 0.8787, 0.0013], ["Se", 0.8298, 0.8806, 0.1265], ["W", 0.3299, 0.5475, 0.0641], ["Se", 0.9957, 0.2123, 0.0006], ["Se", 0.9958, 0.2131, 0.126], ["W", 0.4958, 0.8807, 0.0645], ["Se", 0.1632, 0.5471, 0.0011], ["Se", 0.1597, 0.5435, 0.1249], ["W", 0.4971, 0.3805, 0.0644], ["Se", 0.1625, 0.0468, 0.0011], ["Se", 0.1631, 0.0472, 0.1261], ["W", 0.6624, 0.7133, 0.0644], ["Se", 0.3305, 0.3807, 0.0018], ["Se", 0.3291, 0.3802, 0.1265], ["W", 0.8295, 0.0465, 0.0636], ["Se", 0.4965, 0.7154, 0.0022], ["Se", 0.4956, 0.7136, 0.1271], ["W", 0.6629, 0.2138, 0.064], ["Se", 0.3302, 0.8805, 0.0012], ["Se", 0.3291, 0.8824, 0.1261], ["W", 0.8308, 0.5468, 0.065], ["Se", 0.4972, 0.215, 0.0012], ["Se", 0.496, 0.213, 0.1266], ["W", 0.9961, 0.88, 0.0638], ["Se", 0.6659, 0.5472, 0.003], ["Se", 0.6633, 0.5471, 0.1274], ["W", 0.9946, 0.3784, 0.0629], ["Se", 0.6621, 0.0467, 0.0015], ["Se", 0.6638, 0.0475, 0.1266], ["O", 0.0795, 0.6797, 0.5066], ["Ga", 0.51, 0.7516, 0.4013], ["Ga", 0.6125, 0.3717, 0.8218], ["O", 0.2492, 0.5456, 0.6429], ["Ga", 0.7031, 0.7701, 0.4939], ["Ga", 0.9291, 0.5777, 0.63], ["O", 0.1849, 0.8486, 0.4035], ["O", 0.7367, 0.5585, 0.8293], ["O", 0.3432, 0.769, 0.4782], ["Ga", 0.186, 0.7176, 0.4461], ["Ga", 0.7825, 0.1909, 0.49], ["Ga", 0.4505, 0.6718, 0.7535], ["Ga", 0.0408, 0.8023, 0.5396], ["O", 0.3399, 0.0093, 0.7699], ["Ga", 0.303, 0.3438, 0.7972], ["Ga", 0.8358, 0.938, 0.3974], ["O", 0.4696, 0.4091, 0.8318], ["O", 0.9086, 0.6301, 0.4223], ["Ga", 0.9085, 0.3737, 0.7296], ["O", 0.282, 0.7334, 0.3192], ["Ga", 0.6102, 0.9256, 0.5677], ["O", 0.2317, 0.148, 0.388], ["Ga", 0.1898, 0.8259, 0.3323], ["Ga", 0.5991, 0.6029, 0.8506], ["O", 0.1536, 0.3014, 0.3108], ["O", 0.4982, 0.7088, 0.6844], ["Ga", 0.4874, 0.957, 0.3263], ["Ga", 0.4176, 0.1771, 0.739], ["O", 0.4796, 0.158, 0.4007], ["O", 0.0377, 0.9923, 0.8465], ["O", 0.971, 0.0633, 0.7383], ["O", 0.5596, 0.3633, 0.5736], ["O", 0.9283, 0.7156, 0.5947], ["O", 0.5379, 0.7233, 0.4678], ["O", 0.5704, 0.0435, 0.7183], ["O", 0.4555, 0.1739, 0.6727], ["O", 0.4172, 0.521, 0.5443], ["Ga", 0.6776, 0.4331, 0.3266], ["O", 0.0402, 0.8978, 0.4846], ["O", 0.5321, 0.6969, 0.8139], ["O", 0.9833, 0.9602, 0.5713], ["Ga", 0.9861, 0.0365, 0.5084], ["Ga", 0.5813, 0.5258, 0.5486], ["Y", 0.4846, 0.0089, 0.4548], ["O", 0.4174, 0.5822, 0.375], ["O", 0.4831, 0.3532, 0.3282], ["O", 0.823, 0.067, 0.8397], ["O", 0.8353, 0.8932, 0.6616], ["Y", 0.12, 0.9709, 0.766], ["O", 0.6738, 0.8374, 0.3664], ["Y", 0.2365, 0.3783, 0.591], ["O", 0.0647, 0.5234, 0.2778], ["Ga", 0.4483, 0.9364, 0.7668], ["Ga", 0.6773, 0.8849, 0.8215], ["Ga", 0.3875, 0.6546, 0.514], ["Ga", 0.1487, 0.6672, 0.7407], ["O", 0.9395, 0.8693, 0.3743], ["Ga", 0.1014, 0.3176, 0.475], ["O", 0.4645, 0.8825, 0.3895], ["O", 0.6908, 0.6035, 0.3209], ["O", 0.6389, 0.0047, 0.6295], ["Ga", 0.8702, 0.7698, 0.3135], ["O", 0.8465, 0.2234, 0.7703], ["Ga", 0.3808, 0.1688, 0.3498], ["Ga", 0.3076, 0.0638, 0.558], ["O", 0.4214, 0.4221, 0.6494], ["Ga", 0.5547, 0.5917, 0.6611], ["O", 0.3504, 0.0057, 0.3176], ["O", 0.7781, 0.2493, 0.5615], ["Ga", 0.5873, 0.3238, 0.4349], ["Ga", 0.705, 0.4682, 0.7129], ["O", 0.6827, 0.0716, 0.3214], ["Ga", 0.8952, 0.3717, 0.2849], ["O", 0.44, 0.7657, 0.5741], ["Y", 0.7626, 0.05, 0.6988], ["Ga", 0.025, 0.504, 0.5216], ["O", 0.9054, 0.7961, 0.767], ["O", 0.3337, 0.0707, 0.4915], ["O", 0.349, 0.8658, 0.6574], ["Ga", 0.1806, 0.8543, 0.6484], ["O", 0.9212, 0.2359, 0.2616], ["O", 0.8692, 0.269, 0.6735], ["O", 0.285, 0.7063, 0.2094], ["Ga", 0.7032, 0.9207, 0.3001], ["O", 0.0759, 0.6825, 0.6765], ["O", 0.3401, 0.4859, 0.751], ["Ga", 0.899, 0.6446, 0.7933], ["O", 0.0857, 0.7325, 0.7896], ["Ga", 0.1125, 0.2068, 0.3695], ["Ga", 0.374, 0.7041, 0.2639], ["O", 0.1948, 0.8914, 0.5806], ["Ga", 0.6192, 0.2472, 0.5537], ["O", 0.174, 0.472, 0.5182], ["Ga", 0.4382, 0.2821, 0.6264], ["O", 0.1618, 0.2834, 0.6728], ["Y", 0.06, 0.083, 0.6465], ["O", 0.0184, 0.2257, 0.5932], ["O", 0.9259, 0.1081, 0.3719], ["Ga", 0.3775, 0.7239, 0.6385], ["O", 0.1126, 0.5692, 0.4071], ["O", 0.3378, 0.7498, 0.754], ["O", 0.5809, 0.331, 0.7532], ["O", 0.9373, 0.1727, 0.4948], ["O", 0.6719, 0.6132, 0.7145], ["O", 0.7492, 0.3875, 0.2764], ["O", 0.3888, 0.5564, 0.2783], ["O", 0.721, 0.6259, 0.5074], ["Ga", 0.4967, 0.5334, 0.3234], ["O", 0.1328, 0.2785, 0.8223], ["O", 0.1559, 0.351, 0.4108], ["O", 0.7205, 0.8553, 0.5557], ["O", 0.6617, 0.6359, 0.6074], ["O", 0.4595, 0.3591, 0.4581], ["O", 0.7239, 0.3973, 0.3892], ["O", 0.4754, 0.0995, 0.5856], ["O", 0.5691, 0.9706, 0.8189], ["O", 0.0935, 0.4843, 0.7357], ["O", 0.6938, 0.8763, 0.7518], ["O", 0.8342, 0.9221, 0.4642], ["O", 0.6636, 0.2607, 0.8482], ["Ga", 0.973, 0.1598, 0.7942], ["O", 0.8541, 0.4942, 0.7517], ["Ga", 0.8189, 0.8061, 0.5986], ["O", 0.1651, 0.1946, 0.4942], ["O", 0.53, 0.8645, 0.2761], ["O", 0.2691, 0.181, 0.5954], ["Ga", 0.5035, 0.0415, 0.6516], ["Y", 0.1975, 0.5072, 0.3465], ["Ga", 0.2111, 0.4399, 0.7011], ["Ga", 0.913, 0.2977, 0.6066], ["Ga", 0.9156, 0.4778, 0.4101], ["O", 0.1423, 0.9644, 0.6846], ["Ga", 0.7178, 0.1502, 0.8245], ["Ga", 0.8049, 0.1781, 0.3701], ["O", 0.6317, 0.2453, 0.4864], ["O", 0.9907, 0.4859, 0.5903], ["O", 0.8259, 0.8803, 0.2784], ["O", 0.2779, 0.1969, 0.7608], ["Ga", 0.3037, 0.1964, 0.4567], ["O", 0.5473, 0.5896, 0.9145], ["O", 0.7677, 0.4494, 0.6541], ["O", 0.7135, 0.1184, 0.427], ["O", 0.7538, 0.8036, 0.8634], ["Ga", 0.0079, 0.8083, 0.4233], ["O", 0.6228, 0.0195, 0.5132], ["O", 0.922, 0.3578, 0.3562], ["O", 0.9149, 0.3881, 0.472], ["Ga", 0.7911, 0.8048, 0.7234], ["O", 0.0221, 0.7524, 0.3035], ["H", 0.055, 0.6036, 0.2805], ["H", 0.1922, 0.6367, 0.2152], ["H", 0.0785, 0.2648, 0.2864], ["H", 0.8917, 0.2088, 0.2275], ["H", 0.0704, 0.0692, 0.8689], ["H", 0.7534, 0.8235, 0.8988], ["H", 0.4724, 0.5003, 0.921], ["H", 0.9428, 0.9294, 0.8551]]}, "definitions": "The barrier for holes is the channel's valence edge less the insulator's, and that for electrons is the insulator's conduction edge less the channel's. By our own rule, the glass's valence edge passes over one filled level for every 20 anions, which in oxides usually puts it 0.2 to 0.7 eV under the highest, and with nitrogen can put it further. Its conduction edge passes over up to as many empty levels that are spread over fewer than ten atoms.", "run_times": ["r²SCAN and HSE06 on the channel in our DFT code, 2 runs (3 to 12 atoms): 24 to 45 s each on 16 vCPUs (AMD EPYC, Intel Xeon).", "melt, quench and vibrations of the glass with PET-MAD, 6 runs (120 atoms): 2,027 to 2,249 s each on 4 vCPUs (AMD EPYC).", "r²SCAN relaxation of the glass in our DFT code, 6 runs (120 atoms): 120 to 262 s each on 16 vCPUs (AMD EPYC).", "levels of the glass in our DFT code, once with HSE06 and twice with dielectric-dependent PBE0, 6 runs (120 atoms): 415 to 576 s each on 16 vCPUs (AMD EPYC, Intel Xeon).", "melt and quench of the film with PET-MAD, 16 runs (157 atoms): 1,183 to 3,235 s each on 4 vCPUs (AMD EPYC, Intel Xeon).", "relaxation of the sheet on the film with PET-MAD and D3, 16 runs (193 atoms): 450 to 908 s each on 4 vCPUs (AMD EPYC).", "r²SCAN+rVV10 relaxation of the stack in our DFT code, 16 runs (193 atoms): 82 to 272 s each on 16 vCPUs (AMD EPYC, Intel Xeon)."]}